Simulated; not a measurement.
{"formula": "CaZn(CO3)2", "space_group": "R-3", "property": "point defect", "of": {"defect": "Ca vacancy"}, "method": {"name": "r²SCAN supercell at one k-point, searched from several starting structures in PBEsol, corrected for its size, and set against HSE06's band edges", "program": "VASP 6.6.1, with our DFT code for the band edges and the permittivity, and pydefect 0.10.1 for the correction", "known_error": "This sort of defect wasn't checked systematically, but donors' levels deeper than 0.1 eV were 0.4 eV from measured ones on average, and anion vacancies' 0.6 eV, and localised holes were up to 0.8 eV too deep; formation energies were 0.5 eV off for Schottky and Frenkel pairs, nearly all in halides, and a like calculation of neutral oxygen vacancies was 0.8 eV off."}, "notes": ["Charges from +2 to −2 were calculated, in a supercell of 80 atoms whose images lie 9.6 Å apart. There, at one mean-value k-point, away from Γ, VASP relaxed 33 defect structures with PBEsol, and then, with r²SCAN, the best at each charge that the defect held. A relaxation stops, often at its first step in the second functional, once it is predicted to gain under 4 meV more in the first or 8 meV in the second, and that gain is counted. One that runs out of steps may have up to 50 meV left. The size correction (after Kumagai and Oba) uses a static permittivity of 8.0 to 9.9 by axis.", "Each charge's spin was chosen at a k-point that splits degenerate levels, and in PBEsol unless another came close there, so a higher one may be the true one. Only the nearest neighbours are listed, so longer bonds may be left out. HSE06 often makes so wide a gap too narrow, by a few tenths of an eV or, in the widest, by over 2 eV, so levels may lie further from one edge or both than is given, and one just inside the true gap may be missed. The edges' error also passes into the formation energies of charged states, and of those with a shallow or localised carrier.", "The remaining notes are on the crystal's structure and ground state.", "The gap in r²SCAN is typically 20 to 30% too narrow, by our tests."], "caution": "Some of these results are doubtful; see the notes after them.", "values": {"host_band_gap_eV": 6.18, "stable_charges": null, "transition_levels": [{"charges": "+2/+1", "above_valence_band_eV": null, "below_conduction_band_eV": null}, {"charges": "+1/-1", "above_valence_band_eV": null, "below_conduction_band_eV": null}, {"charges": "-1/-2", "above_valence_band_eV": 2.04, "below_conduction_band_eV": 4.14, "kind": "hole localised at the defect"}], "formation_energy_with_fermi_level_at_valence_band_top_eV": {"+2": 2.61, "+1": null, "0": 4.58, "-1": 4.61, "-2": 6.65}, "formation_energy_with_fermi_level_in_mid_gap_eV": 0.47, "growth_for_these_energies": {"favours_the_defect": "most", "chemical_potentials_from_elements_at_0_K_eV": {"Ca": -6.97}, "in_equilibrium_with": ["O₂ gas at 1000 K and 1 bar", "solid CaCO₃ from the Materials Project", "solid CO₂ from the Materials Project"]}, "opposite_growth": {"chemical_potentials_from_elements_at_0_K_eV": {"Ca": -5.27}, "in_equilibrium_with": ["elemental C", "solid CaCO₃ from the Materials Project", "solid ZnCO₃ from the Materials Project", "solid ZnO from the Materials Project"], "adds_to_formation_energy_eV": 1.7}, "unpaired_electrons": {"+2": 2, "-1": 1, "-2": 0}, "capture_of_a_carrier": {"charge_before": -1, "captures": "electron", "zero_phonon_line_eV": 4.14, "relaxation_energy_eV": 1.42, "mean_phonon_energy_meV": 94, "huang_rhys_factor": 15.2, "classical_barrier_to_nonradiative_capture_eV": 1.3, "emission_peak_if_radiative_eV": 2.72, "emission_width_at_300_K_eV": 0.88}}, "structure": {"cell": {"a": 4.812, "c": 16.017}, "sites": [["Ca", "3a", 0, 0, 0], ["Zn", "3b", 0, 0, 0.5], ["C", "6c", 0, 0, 0.2423], ["O", "18f", 0.0275, 0.2799, 0.2436]], "relaxed_in": "r²SCAN", "starting_structure": "a calculated one from the Materials Project"}, "ground_state": {"method": "r²SCAN", "program": "our DFT code", "energy_above_hull_meV_per_atom": 1, "magnetic_order": "none"}, "notes_on_the_results": {"notes": ["Aligned by the mean electrostatic potential, HSE06's valence-band top lies 0.94 eV below r²SCAN's, and its conduction-band bottom 0.48 eV above r²SCAN's, whose gap is 4.75 eV with the supercell's settings. Unless it is said below, a deep level stays put while those edges move, so its depth changes by that edge's shift.", "The level (+1/−1) isn't given: a further electron may well be held like the one before it, but this method can't show how deeply. Whatever that state's energy, the charges +2 and 0 cross 0.98 eV above the valence-band top and 5.20 eV below the conduction-band bottom. At the level (−1/−2) the hole is localised on a pair of O that were 2.24 Å apart. Its energy is taken from the orbital that it empties, in the distorted cell with that orbital filled, since r²SCAN would spread it out, and moves with the valence-band top from r²SCAN to HSE06.", "At a charge of −2, its 6 nearest O (at first 2.36 Å away) move about 0.1 Å outwards. At a charge of +2, with two unpaired electrons and 98% of the atoms' spin on two O, one O atom nearby moves 1.8 Å, into the empty site, and then has 1 O at 1.21 Å, while one other O atom moves 1.1 Å towards the site. At a charge of −1 the defect has the localised hole. It is shared by two O, which close from 2.24 to 2.12 Å and hold 61% and 24% of its orbital.", "At a charge of 0 it or the atoms near it can rearrange, but the best such structure that was found misses being stable by 0.64 eV where it comes nearest: one O atom nearby moves 2.1 Å towards the site, and then has 1 C at 1.25 Å, while one other O atom moves 1.9 Å, and two O have formed a bond of 1.49 Å.", "At a charge of −1 the defect can capture an electron from the conduction-band bottom, which frees 4.14 eV. The atoms then move, by 3.2 amu^½ Å in mass-weighted distance, and give 1.42 eV to phonons, so the emission peaks at 2.72 eV. Of that relaxation, 0.46 eV is the correction for the cell's size, mostly for the ions' polarisation beyond it. The motion and its forces are only those within the cell. By the forces that set off that motion, the phonons' mean energy is 94 meV, and so the Huang–Rhys factor is 15. That makes the band 0.86 eV wide at half its height in the cold, and 0.88 eV at 300 K. The two states' parabolas cross 1.3 eV up, which is the classical barrier to capture without light. Any error in HSE06's gap passes into these energies. Stiff modes rule the phonons' mean energy, so the Huang–Rhys factor is a lower bound. The electron is taken from its band's edge, though by this method it first traps itself in this crystal, by 0.84 eV, which would lower the zero-phonon line by as much. In our tests in GaN, this method's emission peaks were 0.15 to 0.9 eV too low.", "At a charge of +2 at least one starting structure didn't settle, or rearranged the whole cell, and is left out. At a charge of 0 or above, the vacancy's holes can bond the anions around it in many ways. So further starting structures brought those anions together, or moved one towards the empty site. The most promising new structures, if any, were also relaxed in r²SCAN, and count where it finds them clearly lower. A still lower one isn't ruled out.", "These further numbers aren't settled. A state at a charge of +1 isn't counted, since this method can't put a further, loosely held hole on the same footing as the trapped first one. If it is counted, then by r²SCAN's own states, at +2, +1, 0, −1 and −2, without the trapped one, the metastable (+2/+1) lies 1.70 eV above the valence-band top. A carrier in a wide orbital is counted from its band edge there, and moves with it from r²SCAN to HSE06. The energy of so spread a hole depends on the cell. At its one k-point, the perfect crystal's highest filled level lies 0.08 eV below the valence-band top.", "There is only a bound on the energy at a charge of +1, so the levels on either side aren't settled. By this method a hole also traps itself in the perfect crystal, by 0.79 eV, so no more than the rest of its depth binds it to the defect.", "These numbers aren't settled, and are only for information. The charges that came out stable are +2, −1 and −2. With the Fermi level at the valence-band top, the formation energy came out at 8.54 eV or less at a charge of +1. A bound isn't a run's energy, but that of the next charge with a weakly bound carrier added. Counted from the valence-band top, the runs put the level (+2/−1) at 0.67 eV.", "O₂ is taken as no richer than at 1000 K and 1 bar, and all else is at 0 K. With the Fermi level less than 2.86 eV below the conduction-band bottom its energy is below zero, so it would form until it had pushed the Fermi level back."]}, "run_times": {"this_property": ["Our DFT code, r²SCAN single point (10 atoms, 98 k-points): 5 s on 4 vCPUs (AMD EPYC).", "Our DFT code, HSE06 single point with band energies (10 atoms, 4×4×4 k-mesh, bands at 2 k-points): 18 s on 16 vCPUs (AMD EPYC).", "Our DFT code, r²SCAN single point with band energies (10 atoms, 196 k-points, bands at 4 k-points): 7 s on 4 vCPUs (AMD EPYC).", "Our DFT code, r²SCAN DFPT Γ-point phonons, permittivity and Born charges with their ground state (10 atoms, 98 k-points, further k-points of its own for the field's response): 14 s on 16 vCPUs (AMD EPYC).", "pydefect, finite-size charge corrections, 33 runs: 2 to 3 s each on 4 vCPUs, summing to 84 s.", "Its runs, timed or not, include those on the perfect crystal, and any on an element, but not those behind its hull of competing phases."]}}